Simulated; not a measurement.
{"formula": "Cu2CdGeTe2S2", "space_group": "C2", "property": "point defect", "of": {"defect": "interstitial H"}, "method": {"name": "HSE06 supercell at one k-point, with the atoms held where r²SCAN left them after a search in PBEsol, and corrected for its size", "program": "VASP 6.6.1, with our DFT code for the band gap and the permittivities, and pydefect 0.10.1 for the correction", "known_error": "Hydrogen's levels were 0.09 eV from measured ones on average in eight semiconductors."}, "notes": ["Only its likeliest places were calculated, so a lower one may have been missed. Only the nearest neighbours are listed, so longer bonds may be left out.", "A shallow level's depth isn't the hybrid's own, since the model takes its mass and permittivity from the study in r²SCAN.", "The remaining notes are on the crystal's structure and ground state.", "r²SCAN puts Cu's and Ag's filled d levels too high, so such a compound's gap is typically 0.6 to 1.1 eV too narrow, and can close."], "caution": "Some of these results are doubtful; see the notes after them.", "values": {"host_band_gap_eV": 1.04, "stable_charges": [1, 0], "transition_levels": [{"charges": "+1/0", "above_valence_band_eV": 1.04, "below_conduction_band_eV": 0.0, "kind": "shallow donor"}]}, "structure": {"cell": {"a": 12.505, "b": 5.831, "c": 5.839, "beta": 116.08}, "sites": [["Cu", "4c", 0.2502, 0, 0.3031], ["Cd", "2a", 0, 0.479, 0], ["Ge", "2b", 0, 0.0397, 0.5], ["Te", "4c", 0.142, 0.7794, 0.8721], ["S", "4c", 0.1306, 0.2427, 0.3984]], "relaxed_in": "r²SCAN", "starting_structure": "a calculated one from the Open Quantum Materials Database"}, "ground_state": {"method": "r²SCAN", "program": "our DFT code", "energy_above_hull_meV_per_atom": 41, "magnetic_order": "none"}, "notes_on_the_results": {"notes": ["Charges from +1 to −1 were calculated, in a supercell of 48 atoms whose images lie 10.8 Å apart. There, at one mean-value k-point, away from Γ, VASP relaxed twelve defect structures with PBEsol, and then, with r²SCAN, the best at each charge that the defect held. A relaxation stops, often at its first step in the second functional, once it is predicted to gain under 4 meV more in the first or 8 meV in the second, and that gain is counted. One that runs out of steps may have up to 50 meV left. The size correction (after Kumagai and Oba) uses a static permittivity of 12.1 to 13.6 by axis, from our DFT code's perturbation theory with r²SCAN. That functional gives this crystal a direct gap of only 0.41 eV, so the permittivity is a rough one, from a coarse k-mesh that avoids the points of high symmetry.", "VASP then ran HSE06 on three of the defect's structures and on the perfect cell, with the atoms held. Those are the states that were stable in r²SCAN or might become so, and the hybrid hasn't tested any other charge. The valence-band top is the perfect cell's highest level, moved by r²SCAN's step from its k-point to the true top, and the gap of 1.0 eV is HSE06's by our DFT code. These values leave out spin–orbit coupling, which narrows the ground state's gap by 0.05 eV.", "As the Fermi level rises through the gap, the defect's charge goes from +1 to 0. (+1/0) is shallow: no deeper state of its electron was found, and a hydrogen-like model with a calculated band mass of 0.12 free-electron masses binds it by under 0.01 eV. No negative state was found to be stable in the gap (though the crossing (+1/−1) lies only 0.06 eV inside the conduction band).", "Counting from the valence-band top, the study from r²SCAN's energies, in the same gap, has (+1/0) at 0.91 eV.", "At a charge of +1, it has 1 S at 1.39 Å, and one Cu atom has moved 0.8 Å away from it."]}, "run_times": {"this_property": ["Our DFT code, r²SCAN single point (8 atoms, 48 k-points): 9 s on 4 vCPUs (AMD EPYC).", "Our DFT code, HSE06 single point with band energies (8 atoms, 75 k-points, bands at 1 k-point): 76 s on 16 vCPUs (AMD EPYC).", "Our DFT code, r²SCAN single point with band energies (8 atoms, 5×5×5 k-mesh, bands at 4 k-points): 16 s on 4 vCPUs (AMD EPYC).", "Our DFT code, r²SCAN DFPT permittivity and Born charges with their ground state (8 atoms, 48 k-points): 2.9 min on 16 vCPUs (AMD EPYC).", "Our DFT code, r²SCAN DFPT Γ-point phonons with their ground state (8 atoms, 48 k-points): 14 min on 16 vCPUs (AMD EPYC).", "pydefect, finite-size charge corrections, 14 runs: 2 to 3 s each on 4 vCPUs (AMD EPYC), summing to 33 s.", "Its runs, timed or not, include those on the perfect crystal, and the semilocal search for the defect's structures."]}}